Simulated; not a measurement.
{"formula": "Li2Pd3Ag4", "space_group": "C2/m", "property": "plasma frequency and Fermi velocity", "method": {"name": "r²SCAN", "program": "The DFT code and BoltzTraP2 26.3.1", "known_error": "In our tests on 28 metals, its plasma frequencies missed the measured ones by 13% in the median and were mostly too high, most of all in the magnets Fe and FeSn, at 1.7 and 2.6 times the measured."}, "notes": ["BoltzTraP2 interpolated the bands from 2921 irreducible k-points. The sums over the Fermi surface are at 300 K, without spin–orbit coupling. The plasma frequency is Drude's, unscreened. All electrons are taken to have one mean free path λ, which isn't calculated. Correlations that make electrons heavier are left out."], "structure": {"cell": {"a": 8.707, "b": 4.05, "c": 8.333, "beta": 106.83}, "sites": [["Li", "4i", 0.3303, 0, 0.7703], ["Pd", "2a", 0, 0, 0], ["Pd", "4i", 0.334, 0, 0.4474], ["Ag", "4i", 0.0019, 0, 0.3328], ["Ag", "4i", 0.3342, 0, 0.1101]], "relaxed_in": "r²SCAN", "starting_structure": "a calculated one from the Alexandria database"}, "values": {"plasma_frequency_eV": 5.25, "rms_fermi_velocity_1e5_m_per_s": 7.57, "resistivity_times_mean_free_path_1e-16_ohm_m2": 14.4, "lowest_plasma_frequency_eV": 4.86, "highest_plasma_frequency_eV": 5.65, "resistivity_times_mean_free_path_along_best_axis_1e-16_ohm_m2": 12.9, "resistivity_times_mean_free_path_along_worst_axis_1e-16_ohm_m2": 17.0}, "ground_state": {"method": "r²SCAN", "program": "dft", "energy_above_hull_meV_per_atom": 22, "magnetic_order": "none"}, "notes_on_the_results": {"notes": ["The plasma frequency is 5.65 eV at 6° from c, 5.21 at 6° from the normal to the bc plane and 4.86 along b, with a root mean square of 5.25.", "The resistivity times λ is 12.9 × 10⁻¹⁶ Ω m² at 24° from a, 13.9 at 24° from the normal to the ab plane and 17.0 along b, with a harmonic mean of 14.4."]}, "run_times": {"this_property": ["r²SCAN single point with band energies, 10 runs (9 atoms, 320 k-points): from 9 s (bands at 164 k-points) to 47 s (bands at 974 k-points) on 16 vCPUs, summing to 4.6 min.", "BoltzTraP2, band interpolation and Boltzmann transport, 4 runs (9 atoms, 5 bands): from 12 s (164 irreducible k-points) to 37 s (2,921 irreducible k-points) on 4 vCPUs (AMD EPYC), summing to 78 s.", "Together these used 79 vCPU-minutes."]}}